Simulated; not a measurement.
{"material": "amorphous Ge₂₅Ga₁₉Se₄₆Te₁₀", "nominal_atomic_percent": {"Ga": 19.0, "Ge": 25.0, "Se": 46.0, "Te": 10.0}, "how_its_cells_were_made": "A learned potential (a NEP) cooled 6 melts of about 100 atoms (starting temperature 1200 K) at 0.7 K/ps, under 0.3 GPa, and another, PET-MAD, annealed them. VASP, in r²SCAN+rVV10 without spin, then relaxed each glass's atoms and volume at 0 K. The melts were cooled under a load, which was chosen to bring six trial glasses near their measured densities. So fast a quench leaves more disorder than a real glass has, and the composition may really crystallise or unmix.", "cell": "Number 5 of 6. One cell's values scatter about the glass's.", "atoms_in_the_cell": {"Ga": 18, "Ge": 24, "Se": 44, "Te": 10}, "structure": {"method": "A learned potential's quench, last relaxed in r²SCAN+rVV10 by our DFT code.", "cubic_cell_side_angstrom": 13.715, "positions_angstrom": {"Ga": [[12.21, 2.57, 11.77], [7.22, 5.29, 1.56], [9.41, 2.18, 0.62], [5.16, 2.6, 6.2], [1.48, 1.96, 3.83], [4.9, 5.18, 8.57], [3.86, 10.02, 10.08], [0.87, 10.74, 8.07], [2.46, 13.46, 10.63], [10.65, 9.19, 8.07], [0.8, 11.09, 11.96], [3.46, 3.11, 11.52], [4.79, 13.59, 3.45], [6.46, 11.41, 4.72], [11.96, 0.3, 2.41], [12.27, 10.62, 4.87], [1.14, 0.97, 0.06], [7.89, 10.69, 10.71]], "Ge": [[11.2, 6.0, 1.95], [5.21, 2.47, 0.87], [12.95, 9.38, 1.65], [2.93, 5.28, 4.76], [9.54, 8.18, 13.03], [7.73, 6.95, 8.85], [10.29, 2.84, 4.38], [11.11, 0.76, 8.53], [6.52, 5.02, 11.52], [10.21, 13.35, 10.81], [1.7, 8.66, 4.78], [12.61, 3.56, 5.17], [7.77, 12.79, 2.24], [4.22, 12.31, 7.45], [5.46, 5.83, 5.27], [12.53, 0.01, 6.45], [11.43, 4.13, 8.39], [4.56, 7.55, 1.92], [0.08, 7.92, 10.35], [10.0, 7.88, 4.76], [6.61, 8.8, 13.17], [7.83, 13.49, 7.57], [12.02, 8.13, 12.14], [12.89, 4.96, 11.7]], "Se": [[0.8, 0.17, 2.39], [2.15, 3.1, 13.58], [3.07, 9.81, 7.81], [4.5, 12.33, 10.15], [4.05, 5.47, 10.86], [2.08, 9.04, 11.5], [9.81, 2.56, 7.45], [2.38, 12.68, 12.97], [9.69, 13.45, 1.0], [10.53, 8.48, 1.63], [12.46, 10.47, 12.96], [2.03, 6.85, 6.35], [9.76, 5.59, 4.01], [4.06, 11.57, 4.42], [3.92, 2.04, 3.99], [4.95, 5.45, 0.72], [8.04, 10.82, 13.09], [10.08, 9.81, 10.26], [3.41, 3.92, 7.18], [13.31, 6.47, 13.48], [12.83, 2.37, 9.34], [7.14, 0.13, 4.35], [13.18, 8.73, 8.13], [0.46, 11.91, 5.93], [11.42, 2.74, 1.87], [11.85, 11.42, 2.65], [5.7, 1.01, 7.88], [0.36, 12.31, 9.85], [9.75, 7.15, 7.17], [0.77, 5.66, 10.01], [12.79, 8.32, 4.51], [7.8, 13.07, 10.12], [12.83, 5.22, 6.83], [5.65, 7.23, 7.41], [2.39, 1.91, 9.8], [7.17, 4.45, 9.08], [6.93, 3.95, 5.42], [7.52, 2.87, 2.0], [12.74, 0.52, 12.82], [2.39, 7.18, 2.8], [7.88, 10.57, 2.98], [0.47, 1.83, 6.09], [10.92, 0.29, 4.65], [6.02, 8.98, 10.61]], "Te": [[9.32, 5.42, 0.0], [5.96, 2.35, 11.94], [0.5, 4.29, 3.22], [6.85, 7.26, 3.36], [10.33, 11.18, 6.49], [10.71, 5.79, 10.32], [4.46, 9.8, 0.7], [6.66, 10.97, 7.27], [9.59, 2.3, 11.65], [5.53, 13.29, 0.91]]}}, "density": {"method": "The volume that VASP's r²SCAN+rVV10 gave after the learned potential's quench.", "known_error": "It was about 4% under the measured density in 32 chalcogenide glasses and films.", "g_per_cm3": 4.99}, "thermal_conductivity": {"method": "Calculated by the harmonic theory of Allen and Feldman, in r²SCAN+rVV10 without spin, by our plane-wave PAW DFT code. That relaxed the cell's atoms again at its volume, to 0.003 eV/Å, and found its force constants by perturbation theory, at 420 eV and Γ. They were interpolated to 4×4×4 wavevectors, with the long-ranged forces of the Born charges. A mode's diffusivity sums its couplings to the others by the heat flux, and we gave that sum's delta function a Gaussian's standard deviation of 0.44 meV, which is four spacings of the lower half of the modes. The modes have Bose–Einstein statistics, and the structure is frozen at every temperature. Anharmonicity, the long free paths of sound waves, any electrons' heat and a film's interfaces are left out.", "known_error": "It usually reads low, and it failed its check on changes. For about 35 chalcogenide glasses and films at room temperature, it gave a median of about 0.75 of the measured value, and 0.6 to 1.15 for eight in ten. Most bulk selenides read about 0.7, as did Ge₂Sb₂Te₅, the best-measured film, while one laboratory's films and two Te-rich glasses mostly read high. It followed the changes among bulk Ge–Ga–Se glasses, but among like tellurides it did worse than assuming none. Other temperatures are unchecked, and many such glasses soften or crystallise below 600 K.", "at_300_k_w_per_m_k": 0.204, "along_x_y_and_z_at_300_k_w_per_m_k": [0.184, 0.208, 0.22], "by_temperature_w_per_m_k": {"100 K": 0.178, "150 K": 0.193, "200 K": 0.199, "250 K": 0.202, "300 K": 0.204, "400 K": 0.206, "500 K": 0.207, "600 K": 0.207}}, "dielectric_response": {"method": "Perturbation theory in r²SCAN+rVV10 by our DFT code, on one shifted k-point, with the ions' part from the harmonic modes at Γ. One soft mode can dominate that part in a cell.", "known_error": "These weren't checked against measurements, and defect levels in a quenched cell's gap can inflate them. In 99 chalcogenide cells the electronic constant was a median 6% above that of a method in VASP, and the static one 9%. In this cell, the program warned that the k-points may be too few for this response.", "electronic_dielectric_constant": 11.1, "static_dielectric_constant": 20.0, "mean_born_charges_e": {"Ga": 2.69, "Ge": 2.3, "Se": -1.99, "Te": -1.62}}, "run_times": ["r²SCAN+rVV10 relaxation, perturbation theory with a field and Allen–Feldman sums in our DFT code (96 atoms): 3,060 s on 16 vCPUs (AMD EPYC)."]}